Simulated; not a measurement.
{"formula": "Ag2OsBr6", "space_group": "R-3", "property": "electric field gradients and quadrupole couplings", "method": {"name": "r²SCAN+rVV10", "program": "dft", "known_error": "These runs use the DFT code's usual PAW data, as the ground state did."}, "notes": ["The gradients are for atoms at rest. Vzz is the tensor's principal value of largest size. A coupling is the size of eQVzz/h, for the isotope's tabulated quadrupole moment Q (Stone, IAEA, INDC(NDS)-0833, 2021).", "Spin–orbit coupling is left out, which can move the gradients at and beside Os. In our tests it moved some heavy elements' by next to nothing, and Bi's in Bi₂Se₃ by over half.", "We haven't compared a gradient at Os with measurement, so the known error doesn't cover it.", "The gradients are those of the magnetic state, whose order, uneven filling of the orbitals or slight distortion can give a site a gradient or an asymmetry that the structure's symmetry forbids. Where it makes a site's atoms differ, the largest is given. An NQR line leaves out the hyperfine field of that order, which would split it.", "The gradient at Os depends on how its open d shell is filled, which spin–orbit coupling, left out here, can change. In our tests on four salts of Fe with nearly degenerate d orbitals, the splittings were mostly 1.6 to 3 times too large.", "The remaining notes are on the crystal's structure and ground state.", "Without a U, the gap in r²SCAN+rVV10 of a compound with moments on an open d shell can be several times too narrow.", "The magnetic orders were compared without spin–orbit coupling, which is strong on Os, and can change which is lowest.", "r²SCAN+rVV10 can choose the wrong magnetic order, or give one to a crystal that really has none."], "caution": "The crystal's structure or ground state is in some doubt; see the notes after the results.", "values": {"sites": {"Ag": {"Vzz_1e21_V_per_m2": 2.99, "asymmetry": 0.22}, "Os": {"Vzz_1e21_V_per_m2": 30.3, "asymmetry": 0.46, "Vzz_axis": "at 21° to its shortest bond (to Br)", "isotope": "189Os", "quadrupole_coupling_size_MHz": 631, "highest_NQR_line_MHz": 327}, "Br": {"Vzz_1e21_V_per_m2": 30.2, "asymmetry": 0.33, "isotope": "79Br", "quadrupole_coupling_size_MHz": 226, "highest_NQR_line_MHz": 115}}}, "structure": {"cell": {"a": 6.862, "c": 17.364}, "sites": [["Ag", "6c", 0, 0, 0.3075], ["Os", "3a", 0, 0, 0], ["Br", "18f", 0.0307, 0.3104, 0.0829]], "relaxed_in": "r²SCAN+rVV10", "starting_structure": "a calculated one, made by putting other elements into a structure from the Materials Project or the Crystallography Open Database and relaxing it with the learned potential PET-OMat"}, "ground_state": {"method": "r²SCAN+rVV10", "program": "dft", "energy_above_hull_meV_per_atom": 2, "magnetic_order": "antiferromagnetic"}, "notes_on_the_results": {"notes": ["By Löwdin's projections in the DFT code, Os's d orbitals hold 6.57 electrons, and dxy + dx²−y² − (dxz + dyz)/2 − dz² is +0.50, with z along the axis of Vzz. These counts move charge from anions to cations, so they compare only between sites with like neighbours, and to about 0.03 electron. A positive imbalance makes Vzz more positive, but uneven p orbitals, which aren't counted, often outweigh it.", "The remaining notes are on the crystal's structure and ground state.", "The crystal's relaxation moved far from the starting structure.", "In its magnetic order, a distortion strains the crystal by up to 0.5% and shifts atoms by up to 0.04 Å, which is averaged out in the structure that is given."]}, "run_times": {"this_property": ["r²SCAN+rVV10 single point with electric field gradients (18 atoms, 216 k-points, spin-polarised): 6.2 min on 16 vCPUs (Intel Xeon).", "r²SCAN+rVV10 single point (18 atoms, 216 k-points, spin-polarised): 69 s on 16 vCPUs (AMD EPYC).", "Together these used 1.9 vCPU-hours."]}}